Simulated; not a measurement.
{"series": "Core levels of the products of the adsorption of the chlorosilanes on bare NiAl(110)", "what_changes": "the number of Cl", "about": "These values are gathered from the members' own records, and the series may have further members that aren't given here. A pair of members is compared in the methods that have both. The methods disagree on it if two put it in opposite orders, each by more than any stated margin, and it's otherwise too close to tell if one is within that margin. Signs are counted likewise. A percentage is null where the mean size is within the margin. Agreement between methods doesn't show that they're right.", "quantities": [{"quantity": "Si 2p3/2 binding energy from the Fermi level, in eV", "methods_and_checks": ["Plane-wave PAW DFT in VASP 6.6.1, as the difference of total energies with and without a core hole, corrected on a surface for the hole's periodic images. Each functional takes the same structure, which r²SCAN+rVV10 in our DFT code relaxed, mostly from a learned potential's proposal. Each element's binding energies are tied to one measured line, so the functionals' agreement on their size shows little, and it's their changes between members that test them. The runs have a frozen core, and on our test molecules r²SCAN's 2p shifts of Al, Si, P and S were on average 6 to 7% larger than all-electron PySCF's, by up to 0.6 eV, and some metals' were off by as large a share or more. A small shift whose initial- and final-state parts nearly cancel can be off by a larger one. A member with unlike atoms of an element gives the sort that its note names. Unless the quantity names an element, that atom can be of another element from one member to the next, as the one that binds comes first. Outside metals each face has its own zero, its vacuum level, so a change of binding energy between faces includes that of their potentials, and spectra wouldn't show it as it stands. Members can differ in their site and coverage, and their own records have the known errors."], "members": [{"member": "SiH3Cl", "note": "2p3/2 of Si in SiH3, bonded to 3 H, and to 2 Ni of the surface; its sort is unchecked against measurements", "r²SCAN": 99.67, "RPBE": 99.72, "PBEsol": 99.74}, {"member": "SiHCl3", "note": "2p3/2 of Si in Cl2HSi, bonded to H and 2 Cl, and to Ni of the surface; its sort is unchecked against measurements", "r²SCAN": 101.01, "RPBE": 100.97, "PBEsol": 100.99}, {"member": "SiCl4", "note": "2p3/2 of Si in Cl3Si, bonded to 3 Cl, and to Ni of the surface; its sort is unchecked against measurements", "r²SCAN": 101.62, "RPBE": 101.54, "PBEsol": 101.57}], "agreement": {"margin": 0.1, "all methods": {"on_each_member's_sign": {"agree": 3, "disagree": 0}, "on_each_pair's_order": {"agree": 3, "disagree": 0}}, "RPBE against r²SCAN": {"on_each_member's_sign": {"agree": 3, "disagree": 0}, "on_each_pair's_order": {"agree": 3, "disagree": 0}, "mean_difference": -0.0233, "mean_absolute_difference_as_percent_of_the_mean_size": 0.1, "mean_absolute_difference_in_changes_between_members_as_percent_of_their_mean_size": 6.7}, "PBEsol against r²SCAN": {"on_each_member's_sign": {"agree": 3, "disagree": 0}, "on_each_pair's_order": {"agree": 3, "disagree": 0}, "mean_difference": 0.0, "mean_absolute_difference_as_percent_of_the_mean_size": 0.0, "mean_absolute_difference_in_changes_between_members_as_percent_of_their_mean_size": 6.2}}}, {"quantity": "shift of the named atom's line from the free molecule's, in eV", "methods_and_checks": ["Plane-wave PAW DFT in VASP 6.6.1, as the difference of total energies with and without a core hole, corrected on a surface for the hole's periodic images. Each functional takes the same structure, which r²SCAN+rVV10 in our DFT code relaxed, mostly from a learned potential's proposal. Each element's binding energies are tied to one measured line, so the functionals' agreement on their size shows little, and it's their changes between members that test them. The runs have a frozen core, and on our test molecules r²SCAN's 2p shifts of Al, Si, P and S were on average 6 to 7% larger than all-electron PySCF's, by up to 0.6 eV, and some metals' were off by as large a share or more. A small shift whose initial- and final-state parts nearly cancel can be off by a larger one. A member with unlike atoms of an element gives the sort that its note names. Unless the quantity names an element, that atom can be of another element from one member to the next, as the one that binds comes first. Outside metals each face has its own zero, its vacuum level, so a change of binding energy between faces includes that of their potentials, and spectra wouldn't show it as it stands. Members can differ in their site and coverage, and their own records have the known errors."], "members": [{"member": "SiH3Cl", "note": "2p3/2 of Si in SiH3, bonded to 3 H, and to 2 Ni of the surface; counted from free SiH3Cl's Si bonded to 3 H and Cl; its sort is unchecked against measurements", "r²SCAN": -3.55, "RPBE": -3.63, "PBEsol": -3.45}, {"member": "SiHCl3", "note": "2p3/2 of Si in Cl2HSi, bonded to H and 2 Cl, and to Ni of the surface; counted from free SiHCl3's Si bonded to H and 3 Cl; its sort is unchecked against measurements", "r²SCAN": -3.71, "RPBE": -3.74, "PBEsol": -3.58}, {"member": "SiCl4", "note": "2p3/2 of Si in Cl3Si, bonded to 3 Cl, and to Ni of the surface; counted from free SiCl4's Si bonded to 4 Cl; its sort is unchecked against measurements", "r²SCAN": -3.75, "RPBE": -3.76, "PBEsol": -3.61}], "agreement": {"margin": 0.1, "all methods": {"on_each_member's_sign": {"agree": 3, "disagree": 0}, "on_each_pair's_order": {"agree": 2, "disagree": 0, "too_close_to_tell": 1}}, "RPBE against r²SCAN": {"on_each_member's_sign": {"agree": 3, "disagree": 0}, "on_each_pair's_order": {"agree": 2, "disagree": 0, "too_close_to_tell": 1}, "mean_difference": -0.04, "mean_absolute_difference_as_percent_of_the_mean_size": 1.1, "mean_absolute_difference_in_changes_between_members_as_percent_of_their_mean_size": 35.0}, "PBEsol against r²SCAN": {"on_each_member's_sign": {"agree": 3, "disagree": 0}, "on_each_pair's_order": {"agree": 2, "disagree": 0, "too_close_to_tell": 1}, "mean_difference": 0.123, "mean_absolute_difference_as_percent_of_the_mean_size": 3.4, "mean_absolute_difference_in_changes_between_members_as_percent_of_their_mean_size": 20.0}}}, {"quantity": "Cl 2p3/2 binding energy from the Fermi level, in eV", "methods_and_checks": ["Plane-wave PAW DFT in VASP 6.6.1, as the difference of total energies with and without a core hole, corrected on a surface for the hole's periodic images. Each functional takes the same structure, which r²SCAN+rVV10 in our DFT code relaxed, mostly from a learned potential's proposal. Each element's binding energies are tied to one measured line, so the functionals' agreement on their size shows little, and it's their changes between members that test them. The runs have a frozen core, and on our test molecules r²SCAN's 2p shifts of Al, Si, P and S were on average 6 to 7% larger than all-electron PySCF's, by up to 0.6 eV, and some metals' were off by as large a share or more. A small shift whose initial- and final-state parts nearly cancel can be off by a larger one. A member with unlike atoms of an element gives the sort that its note names. Unless the quantity names an element, that atom can be of another element from one member to the next, as the one that binds comes first. Outside metals each face has its own zero, its vacuum level, so a change of binding energy between faces includes that of their potentials, and spectra wouldn't show it as it stands. Members can differ in their site and coverage, and their own records have the known errors."], "members": [{"member": "SiH3Cl", "note": "2p3/2 of Cl, bonded to Ni and 2 Al of the surface; its sort is unchecked against measurements", "r²SCAN": 198.75, "RPBE": 198.77, "PBEsol": 198.79}, {"member": "SiHCl3", "note": "2p3/2 of Cl, bonded to Al and 2 Ni of the surface; its sort is unchecked against measurements", "r²SCAN": 198.89, "RPBE": 198.91, "PBEsol": 198.96}, {"member": "SiCl4", "note": "2p3/2 of Cl, bonded to Al and 2 Ni of the surface; its sort is unchecked against measurements", "r²SCAN": 198.88, "RPBE": 198.9, "PBEsol": 198.95}], "agreement": {"margin": 0.1, "all methods": {"on_each_member's_sign": {"agree": 3, "disagree": 0}, "on_each_pair's_order": {"agree": 2, "disagree": 0, "too_close_to_tell": 1}}, "RPBE against r²SCAN": {"on_each_member's_sign": {"agree": 3, "disagree": 0}, "on_each_pair's_order": {"agree": 2, "disagree": 0, "too_close_to_tell": 1}, "mean_difference": 0.02, "mean_absolute_difference_as_percent_of_the_mean_size": 0.0, "mean_absolute_difference_in_changes_between_members_as_percent_of_their_mean_size": null}, "PBEsol against r²SCAN": {"on_each_member's_sign": {"agree": 3, "disagree": 0}, "on_each_pair's_order": {"agree": 2, "disagree": 0, "too_close_to_tell": 1}, "mean_difference": 0.06, "mean_absolute_difference_as_percent_of_the_mean_size": 0.0, "mean_absolute_difference_in_changes_between_members_as_percent_of_their_mean_size": null}}}, {"quantity": "shift from the substrate's own line, of a surface atom that the species has changed, in eV", "methods_and_checks": ["Plane-wave PAW DFT in VASP 6.6.1, as the difference of total energies with and without a core hole, corrected on a surface for the hole's periodic images. Each functional takes the same structure, which r²SCAN+rVV10 in our DFT code relaxed, mostly from a learned potential's proposal. Each element's binding energies are tied to one measured line, so the functionals' agreement on their size shows little, and it's their changes between members that test them. The runs have a frozen core, and on our test molecules r²SCAN's 2p shifts of Al, Si, P and S were on average 6 to 7% larger than all-electron PySCF's, by up to 0.6 eV, and some metals' were off by as large a share or more. A small shift whose initial- and final-state parts nearly cancel can be off by a larger one. A member with unlike atoms of an element gives the sort that its note names. Unless the quantity names an element, that atom can be of another element from one member to the next, as the one that binds comes first. Outside metals each face has its own zero, its vacuum level, so a change of binding energy between faces includes that of their potentials, and spectra wouldn't show it as it stands. Members can differ in their site and coverage, and their own records have the known errors."], "members": [{"member": "SiH3Cl", "note": "2p3/2 of surface Ni bonded to 6 Al and 4 Ni, and to Si of the species; its sort is unchecked against measurements", "r²SCAN": 0.3, "RPBE": 0.26, "PBEsol": 0.24}, {"member": "SiHCl3", "note": "2p3/2 of surface Ni bonded to 6 Al and 4 Ni, and to Si of the species; its sort is unchecked against measurements", "r²SCAN": 0.68, "RPBE": 0.62, "PBEsol": 0.59}, {"member": "SiCl4", "note": "2p3/2 of surface Ni bonded to 6 Al and 4 Ni, and to Si of the species; its sort is unchecked against measurements", "r²SCAN": 0.67, "RPBE": 0.6, "PBEsol": 0.57}], "agreement": {"margin": 0.1, "all methods": {"on_each_member's_sign": {"agree": 3, "disagree": 0}, "on_each_pair's_order": {"agree": 2, "disagree": 0, "too_close_to_tell": 1}}, "RPBE against r²SCAN": {"on_each_member's_sign": {"agree": 3, "disagree": 0}, "on_each_pair's_order": {"agree": 2, "disagree": 0, "too_close_to_tell": 1}, "mean_difference": -0.0567, "mean_absolute_difference_as_percent_of_the_mean_size": 10.3, "mean_absolute_difference_in_changes_between_members_as_percent_of_their_mean_size": 7.9}, "PBEsol against r²SCAN": {"on_each_member's_sign": {"agree": 3, "disagree": 0}, "on_each_pair's_order": {"agree": 2, "disagree": 0, "too_close_to_tell": 1}, "mean_difference": -0.0833, "mean_absolute_difference_as_percent_of_the_mean_size": 15.2, "mean_absolute_difference_in_changes_between_members_as_percent_of_their_mean_size": 10.5}}}]}